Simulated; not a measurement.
{"series": "The ions of Si(OH)2X2, in the gas", "what_changes": "the ligand X", "about": "These values are gathered from the members' own records, and the series may have further members that aren't given here. A pair of members is compared in the methods that have both. The methods disagree on it if two put it in opposite orders, each by more than any stated margin, and it's otherwise too close to tell if one is within that margin. Signs are counted likewise. A percentage is null where the mean size is within the margin. Agreement between methods doesn't show that they're right.", "quantities": [{"quantity": "the vertical ionisation energy, in eV", "methods_and_checks": ["Single points in PySCF, in a triple-zeta basis with diffuse functions (quadruple zeta for CCSD(T)), on ωB97X-D3(BJ) structures, with a shared spin–orbit shift and, unless the value is vertical, zero-point energy. A member may never have been made. The check that follows covers only the members that are marked as within it. On 58 measured vertical ionisation energies of main-group molecules (all closed-shell, and mostly halides, hydrides and organics), ωB97M-V is off by a mean of 0.14 eV (1.3%), which passes the limit of 3% that was set beforehand, as do its trends."], "members": [{"member": "SiH2(OH)2 (X = H)", "ωB97M-V": 11.59, "PBE0-D3(BJ)": 11.32, "r²SCAN-D4": 11.04, "B2GP-PLYP-D3(BJ)": 11.67, "CCSD(T)": 11.9}, {"member": "SiMe2(OH)2 (X = Me)", "ωB97M-V": 10.54, "PBE0-D3(BJ)": 10.26, "r²SCAN-D4": 9.99, "B2GP-PLYP-D3(BJ)": 10.59, "CCSD(T)": 10.78}, {"member": "SiF2(OH)2 (X = F)", "ωB97M-V": 13.04, "PBE0-D3(BJ)": 12.69, "r²SCAN-D4": 12.3, "B2GP-PLYP-D3(BJ)": 13.13, "CCSD(T)": 13.38}, {"member": "SiCl2(OH)2 (X = Cl)", "ωB97M-V": 11.69, "PBE0-D3(BJ)": 11.32, "r²SCAN-D4": 11.0, "B2GP-PLYP-D3(BJ)": 11.66, "CCSD(T)": 11.85}, {"member": "Si(OH)2(OMe)2 (X = OMe, methoxo)", "ωB97M-V": 10.69, "PBE0-D3(BJ)": 10.24, "r²SCAN-D4": 9.84, "B2GP-PLYP-D3(BJ)": 10.66, "CCSD(T)": 10.96}, {"member": "Si(OH)2(OEt)2 (X = OEt, ethoxo)", "ωB97M-V": 10.41, "PBE0-D3(BJ)": 9.93, "r²SCAN-D4": 9.51, "B2GP-PLYP-D3(BJ)": 10.31, "CCSD(T)": 10.61}], "agreement": {"margin": 0.05, "all methods": {"on_each_member's_sign": {"agree": 6, "disagree": 0}, "on_each_pair's_order": {"agree": 13, "disagree": 1, "too_close_to_tell": 1}}, "PBE0-D3(BJ) against ωB97M-V": {"on_each_member's_sign": {"agree": 6, "disagree": 0}, "on_each_pair's_order": {"agree": 13, "disagree": 0, "too_close_to_tell": 2}, "mean_difference": -0.367, "mean_absolute_difference_as_percent_of_the_mean_size": 3.2, "mean_absolute_difference_in_changes_between_members_as_percent_of_their_mean_size": 9.0}, "r²SCAN-D4 against ωB97M-V": {"on_each_member's_sign": {"agree": 6, "disagree": 0}, "on_each_pair's_order": {"agree": 13, "disagree": 1, "too_close_to_tell": 1}, "mean_difference": -0.713, "mean_absolute_difference_as_percent_of_the_mean_size": 6.3, "mean_absolute_difference_in_changes_between_members_as_percent_of_their_mean_size": 15.4}, "B2GP-PLYP-D3(BJ) against ωB97M-V": {"on_each_member's_sign": {"agree": 6, "disagree": 0}, "on_each_pair's_order": {"agree": 14, "disagree": 0, "too_close_to_tell": 1}, "mean_difference": 0.01, "mean_absolute_difference_as_percent_of_the_mean_size": 0.6, "mean_absolute_difference_in_changes_between_members_as_percent_of_their_mean_size": 7.8}, "CCSD(T) against ωB97M-V": {"on_each_member's_sign": {"agree": 6, "disagree": 0}, "on_each_pair's_order": {"agree": 14, "disagree": 0, "too_close_to_tell": 1}, "mean_difference": 0.253, "mean_absolute_difference_as_percent_of_the_mean_size": 2.2, "mean_absolute_difference_in_changes_between_members_as_percent_of_their_mean_size": 7.2}}}, {"quantity": "the adiabatic ionisation energy, in eV", "methods_and_checks": ["Single points in PySCF, in a triple-zeta basis with diffuse functions (quadruple zeta for CCSD(T)), on ωB97X-D3(BJ) structures, with a shared spin–orbit shift and, unless the value is vertical, zero-point energy. A member may never have been made. Each ion has the lowest form that any start reached. Other isomers weren't searched for, and may lie lower. The check that follows covers only the members that are marked as within it. On 34 measured adiabatic ionisation energies of main-group molecules (mostly small hydrides, halides and alkyls, and none of Ga, In, Sn or Zn), ωB97M-V is off by a mean of 0.16 eV (1.6%), which passes the limit of 3% that was set beforehand, as do its trends."], "members": [{"member": "SiH2(OH)2 (X = H)", "ωB97M-V": 10.56, "PBE0-D3(BJ)": 10.38, "r²SCAN-D4": 10.23, "B2GP-PLYP-D3(BJ)": 10.55, "CCSD(T)": 10.73}, {"member": "SiMe2(OH)2 (X = Me)", "ωB97M-V": 9.56, "PBE0-D3(BJ)": 9.4, "r²SCAN-D4": 9.26, "B2GP-PLYP-D3(BJ)": 9.52, "CCSD(T)": 9.65}, {"member": "SiF2(OH)2 (X = F)", "ωB97M-V": 11.96, "PBE0-D3(BJ)": 11.74, "r²SCAN-D4": 11.54, "B2GP-PLYP-D3(BJ)": 12.04, "CCSD(T)": 12.21}, {"member": "SiCl2(OH)2 (X = Cl)", "ωB97M-V": 11.0, "PBE0-D3(BJ)": 10.82, "r²SCAN-D4": 10.74, "B2GP-PLYP-D3(BJ)": 10.99, "CCSD(T)": 11.14}, {"member": "Si(OH)2(OMe)2 (X = OMe, methoxo)", "ωB97M-V": 9.78, "PBE0-D3(BJ)": 9.52, "r²SCAN-D4": 9.26, "B2GP-PLYP-D3(BJ)": 9.89, "CCSD(T)": 9.99}, {"member": "Si(OH)2(OEt)2 (X = OEt, ethoxo)", "ωB97M-V": 9.51, "PBE0-D3(BJ)": 9.27, "r²SCAN-D4": 9.04, "B2GP-PLYP-D3(BJ)": 9.62, "CCSD(T)": 9.72}], "agreement": {"margin": 0.05, "all methods": {"on_each_member's_sign": {"agree": 6, "disagree": 0}, "on_each_pair's_order": {"agree": 13, "disagree": 1, "too_close_to_tell": 1}}, "PBE0-D3(BJ) against ωB97M-V": {"on_each_member's_sign": {"agree": 6, "disagree": 0}, "on_each_pair's_order": {"agree": 14, "disagree": 0, "too_close_to_tell": 1}, "mean_difference": -0.207, "mean_absolute_difference_as_percent_of_the_mean_size": 2.0, "mean_absolute_difference_in_changes_between_members_as_percent_of_their_mean_size": 4.1}, "r²SCAN-D4 against ωB97M-V": {"on_each_member's_sign": {"agree": 6, "disagree": 0}, "on_each_pair's_order": {"agree": 13, "disagree": 0, "too_close_to_tell": 2}, "mean_difference": -0.383, "mean_absolute_difference_as_percent_of_the_mean_size": 3.7, "mean_absolute_difference_in_changes_between_members_as_percent_of_their_mean_size": 11.0}, "B2GP-PLYP-D3(BJ) against ωB97M-V": {"on_each_member's_sign": {"agree": 6, "disagree": 0}, "on_each_pair's_order": {"agree": 14, "disagree": 0, "too_close_to_tell": 1}, "mean_difference": 0.04, "mean_absolute_difference_as_percent_of_the_mean_size": 0.6, "mean_absolute_difference_in_changes_between_members_as_percent_of_their_mean_size": 6.9}, "CCSD(T) against ωB97M-V": {"on_each_member's_sign": {"agree": 6, "disagree": 0}, "on_each_pair's_order": {"agree": 14, "disagree": 0, "too_close_to_tell": 1}, "mean_difference": 0.178, "mean_absolute_difference_as_percent_of_the_mean_size": 1.7, "mean_absolute_difference_in_changes_between_members_as_percent_of_their_mean_size": 6.1}}}, {"quantity": "the peak of the total cross section for ionisation by electrons, in Å²", "methods_and_checks": ["The binary-encounter-Bethe (BEB) model, on PySCF's Hartree–Fock orbitals with its threshold moved to DFT's ionisation energy, or on G₀W₀'s levels from ωB97X-D3(BJ). Both have core potentials beyond Ne. On 13 measured peak cross sections of main-group molecules (etchants, CO2 and halides of Si, Ga, Ge and Sn), BEB on Hartree–Fock's levels is off by a mean of 1.54 Å² (20.6%), and it misses the limits that were set beforehand (20% in values, 50% in their differences, and 85% of those with the right sign). On those 13, BEB on G₀W₀'s levels is off by 22.7%, and misses the limits too. On 7 more (alcohols, oxides of nitrogen and C2H2), which are too few to judge, the two are off by 12.5% and 20.6%, or 16.1% and 19.5% with a rough value for SiMe4."], "members": [{"member": "SiH2(OH)2 (X = H)", "BEB on Hartree–Fock's levels": 6.77, "BEB on G₀W₀'s levels": 7.46}, {"member": "SiMe2(OH)2 (X = Me)", "BEB on Hartree–Fock's levels": 11.8, "BEB on G₀W₀'s levels": 13.2}, {"member": "SiF2(OH)2 (X = F)", "BEB on Hartree–Fock's levels": 7.19, "BEB on G₀W₀'s levels": 8.24}, {"member": "SiCl2(OH)2 (X = Cl)", "BEB on Hartree–Fock's levels": 11.3, "BEB on G₀W₀'s levels": 12.7}, {"member": "Si(OH)2(OMe)2 (X = OMe, methoxo)", "BEB on Hartree–Fock's levels": 13.9, "BEB on G₀W₀'s levels": 15.9}, {"member": "Si(OH)2(OEt)2 (X = OEt, ethoxo)", "BEB on Hartree–Fock's levels": 18.8, "BEB on G₀W₀'s levels": 21.5}], "agreement": {"BEB on G₀W₀'s levels against BEB on Hartree–Fock's levels": {"on_each_member's_sign": {"agree": 6, "disagree": 0}, "on_each_pair's_order": {"agree": 15, "disagree": 0}, "mean_difference": 1.54, "mean_absolute_difference_as_percent_of_the_mean_size": 13.2, "mean_absolute_difference_in_changes_between_members_as_percent_of_their_mean_size": 16.0}}}, {"quantity": "the mean static electronic polarisability, in Å³", "methods_and_checks": ["ωB97M-V without its VV10 term, in PySCF, with all electrons in x2c-TZVPPall and diffuse functions. The polarisability is the electronic part alone, from the dipole in small static fields. The check that follows covers only the members that are marked as within it. On 16 measured polarisabilities (of hydrides, halides, three metallocenes and OsO4), ωB97M-V is off by a mean of 0.31 Å³ (3.6%), which passes the limit of 6% that was set beforehand, as do its trends."], "members": [{"member": "SiH2(OH)2 (X = H)", "ωB97M-V": 5.22}, {"member": "SiMe2(OH)2 (X = Me)", "ωB97M-V": 8.72}, {"member": "SiF2(OH)2 (X = F)", "ωB97M-V": 4.61}, {"member": "SiCl2(OH)2 (X = Cl)", "ωB97M-V": 8.68}, {"member": "Si(OH)2(OMe)2 (X = OMe, methoxo)", "ωB97M-V": 9.51}, {"member": "Si(OH)2(OEt)2 (X = OEt, ethoxo)", "ωB97M-V": 13.1}]}]}